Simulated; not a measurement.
{"formula": "Pb2OF2", "space_group": "P4_2/nmc", "property": "effective masses", "method": {"name": "r²SCAN without spin–orbit coupling or phonons, as the bare bands' conductivity masses, averaged over each edge's carriers at 300 K", "program": "The DFT code and BoltzTraP2 26.3.1", "known_error": "We have no test on bands as narrow as its holes', whose masses depend strongly on the functional, and whose real carriers often hop as small polarons, while in our tests the electrons' masses of 12 semiconductors were 8% off HSE06's."}, "notes": ["A carrier's mass is the harmonic mean over directions.", "The distance to the next band is the least at one k-point, among the states within 0.1 eV of the edge.", "Spin–orbit coupling on its heavy atoms can change the masses markedly.", "The remaining notes are on the crystal's structure and ground state.", "The gap in r²SCAN is typically 20 to 30% too narrow, by our tests.", "With spin–orbit coupling a gap in r²SCAN is usually too narrow, so it needn't be nearer the real one than the gap without."], "caution": "The crystal's structure or ground state is in some doubt; see the notes after the results.", "structure": {"origin_choice": 2, "cell": {"a": 8.199, "c": 5.726}, "sites": [["Pb", "8g", 0.25, 0.0263, 0.0575], ["O", "4d", 0.25, 0.25, 0.3362], ["F", "8f", 0.5387, 0.4613, 0.25]], "relaxed_in": "r²SCAN", "starting_structure": "a measured one from the Crystallography Open Database"}, "values": {"electron_mass_mₑ": 0.55, "electron_masses_by_direction_mₑ": {"in the ab plane": 0.48, "along c": 0.79}, "electron_density_of_states_mass_mₑ": 0.55, "effective_density_of_conduction_states_at_300_K_per_cm3": 1e+19, "conduction_bottom_at": "Γ", "distance_to_the_next_conduction_band_eV": 0.66, "hole_mass_mₑ": 5.1, "hole_masses_by_direction_mₑ": {"in the ab plane": 3.9, "along c": 13}, "hole_density_of_states_mass_mₑ": 9.6, "effective_density_of_valence_states_at_300_K_per_cm3": 7.4e+20, "valence_top_at": "M", "distance_to_the_next_valence_band_eV": 0.0}, "ground_state": {"method": "r²SCAN", "program": "dft", "energy_above_hull_meV_per_atom": 0, "magnetic_order": "none"}, "notes_on_the_results": {"notes": ["Two bands meet at the valence top.", "The remaining notes are on the crystal's structure and ground state.", "Learned potentials relaxed some other structures of this formula and put them higher, and DFT didn't calculate them, so one may still be lower."]}, "run_times": {"this_property": ["r²SCAN single point with band energies, 2 runs (20 atoms, 24 k-points): 11 s (bands at 1 k-point) and 18 s (bands at 24 k-points) on 4 vCPUs (AMD EPYC).", "r²SCAN single point with band energies, 4 runs (20 atoms, 24 k-points): from 16 s (bands at 203 k-points) to 30 s (bands at 320 k-points) on 16 vCPUs (AMD EPYC), summing to 1.7 min.", "BoltzTraP2, band interpolation and Boltzmann transport (20 atoms, 7 bands, 359 irreducible k-points): 4 s on 4 vCPUs (AMD EPYC).", "Together these used 29 vCPU-minutes."]}}